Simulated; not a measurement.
{"molecule": "CH2ClCH2Cl", "what": "The cross section and rate for the ionisation of 1,2-dichloroethane by electrons, with its polarisability, in the gas", "formula": "C2H4Cl2", "smiles": "ClCCCl", "about": "Each species is calculated as one molecule in vacuum, in its lowest form found. Molecules are chosen to fill series, and some have never been made.", "series": ["The ions of chloroethanes, in the gas"], "method": {"structure": "The lowest form found of the neutral, a singlet, from starts that the learned potential OrbMol-v2 proposed. It was relaxed in ωB97X-D3(BJ), in PySCF.", "cross_section": "The binary-encounter-Bethe (BEB) model of Kim and Rudd (Phys. Rev. A 50, 3954), a formula with no fitted constant, on the binding and kinetic energies of Hartree–Fock orbitals from PySCF 2.15.1. Those are in def2-TZVP. The level with the largest share (95%) of the orbital that ωB97X-D3(BJ)'s ion lacks is moved to ωB97M-V's vertical ionisation energy, as is any that lies above that, and the others keep Hartree–Fock's energies, which are often too deep. The rates depend strongly on those levels, so they're rougher than the peak. It's the total over all the ions that a collision gives, but leaves out excitation followed by autoionisation. Orbitals of like energies are listed together. Atoms beyond Ne have that basis uncontracted, and SBKJC core potentials, after Huo and Kim (Chem. Phys. Lett. 319, 576). Ionisation from those cores is left out.", "on_G₀W₀'s_levels": "The same sum, on ωB97X-D3(BJ)'s orbitals in that basis, with their binding energies from PySCF's G₀W₀ (density-fitted, by analytic continuation), and with no level moved. Each estimates a band of the photoelectron spectrum, without spin–orbit coupling, though beyond about 20 eV a real band often breaks up into satellites. Levels that DFT puts deeper than 40 eV only keep DFT's energies, and are marked so. A level's make-up is Löwdin's, in the free atoms' orbitals.", "dipole_and_polarisability": "ωB97M-V without its VV10 term, in PySCF, with all electrons in x2c-TZVPPall and diffuse functions. The polarisability is the electronic part alone, from the dipole in small static fields."}, "checks_against_measurements": ["On 13 measured peak cross sections of main-group molecules (etchants, CO2 and halides of Si, Ga, Ge and Sn), BEB on Hartree–Fock's levels is off by a mean of 1.54 Å² (20.6%), and it misses the limits that were set beforehand (20% in values, 50% in their differences, and 85% of those with the right sign). Its mean signed error is -9.8%, and its largest is 3.71 Å². Its differences between related molecules are 38% off, and 10 of the 11 that are clearly not zero have the right sign. On those 13, BEB on G₀W₀'s levels is off by 22.7%, and misses the limits too. On 7 more (alcohols, oxides of nitrogen and C2H2), which are too few to judge, the two are off by 12.5% and 20.6%, or 16.1% and 19.5% with a rough value for SiMe4.", "The rates, and the cross sections away from the peak, aren't checked.", "On 240 measured photoelectron bands up to 20 eV, of 50 small closed-shell molecules with no metal (matched in order), G₀W₀ is off by a mean of 0.24 eV (1.6%) and at most 1.0 eV, which passes the limit of 3% that was set beforehand. On 58 measured first bands of closed shells, many with heavy atoms, G₀W₀ is off by a mean of 0.15 eV (1.3%) and at most 0.5 eV, which passes the limit of 3% that was set beforehand. Radicals' aren't checked.", "On 16 measured polarisabilities (of hydrides, halides, three metallocenes and OsO4), ωB97M-V is off by a mean of 0.31 Å³ (3.6%), which passes the limit of 6% that was set beforehand, as do its trends. Its mean signed error is -2.2%, and its largest is 0.93 Å³. Its differences between related molecules are 11% off, and 23 of the 23 that are clearly not zero have the right sign."], "vertical_ionisation_energy_eV": {"ωB97M-V": 11.2, "PBE0-D3(BJ)": 10.78, "r²SCAN-D4": 10.53, "B2GP-PLYP-D3(BJ)": 11.04, "CCSD(T)": 11.29}, "Hartree–Fock_orbitals_[binding_eV,kinetic_eV,electrons]": [[11.9, 27.6, 2, "moved to the ionisation energy"], [12.2, 25.5, 4], [12.5, 24.9, 2], [14.3, 28.3, 2], [15.7, 27.4, 2], [16.5, 25.6, 2], [16.6, 30.2, 2], [18.7, 24.3, 2], [23.2, 32.1, 2], [26.5, 28.6, 2], [30.5, 17.2, 2], [32.0, 23.5, 2], [307.8, 436.0, 4]], "BEB_cross_section_Å²": {"12 eV": 0.0867, "15 eV": 1.21, "20 eV": 3.66, "30 eV": 7.32, "50 eV": 10.4, "70 eV": 11.1, "100 eV": 10.7, "200 eV": 8.44, "500 eV": 4.89, "1000 eV": 2.95}, "its_peak": {"eV": 74, "Å²": 11.1}, "BEB_rate_coefficient_for_Maxwellian_electrons_m³_per_s": {"kT = 2 eV": {"value": 1.6e-16, "with_the_methods'_highest_and_lowest_ionisation_energies": [1.6e-16, 1.9e-16]}, "kT = 3 eV": {"value": 1.6e-15, "with_the_methods'_highest_and_lowest_ionisation_energies": [1.6e-15, 1.8e-15]}, "kT = 5 eV": {"value": 1.3e-14, "with_the_methods'_highest_and_lowest_ionisation_energies": [1.2e-14, 1.3e-14]}, "kT = 10 eV": {"value": 7.2e-14, "with_the_methods'_highest_and_lowest_ionisation_energies": [7.2e-14, 7.4e-14]}}, "on_G₀W₀'s_levels": {"G₀W₀_levels_[binding_eV,kinetic_eV,electrons,make-up]": [[11.5, 26.9, 4, "90% Cl 3p"], [11.7, 25.7, 2, "81% Cl 3p"], [12.0, 25.3, 2, "96% Cl 3p"], [13.9, 28.9, 2, "57% Cl 3p, 28% C 2p"], [14.7, 27.6, 2, "48% C 2p, 32% H 1s"], [15.4, 30.5, 2, "67% C 2p"], [15.8, 26.1, 2, "51% Cl 3p, 31% C 2p"], [17.4, 24.5, 2, "63% C 2p, 25% H 1s"], [21.0, 32.7, 2, "30% C 2s, 28% H 1s"], [23.2, 29.4, 2, "46% Cl 3s, 25% C 2s"], [25.8, 17.6, 2, "69% Cl 3s"], [27.7, 23.8, 2, "43% Cl 3s, 36% C 2s"], [281.6, 435.6, 4, "99% C 1s", "DFT's"]], "BEB_cross_section_Å²": {"12 eV": 0.145, "15 eV": 1.47, "20 eV": 4.27, "30 eV": 8.31, "50 eV": 11.6, "70 eV": 12.2, "100 eV": 11.7, "200 eV": 9.13, "500 eV": 5.26, "1000 eV": 3.16}, "its_peak": {"eV": 71, "Å²": 12.2}, "BEB_rate_coefficient_for_Maxwellian_electrons_m³_per_s": {"kT = 2 eV": 2e-16, "kT = 3 eV": 2e-15, "kT = 5 eV": 1.5e-14, "kT = 10 eV": 8.2e-14}, "agreement": "Its first level, at 11.38 eV, is 1% above ωB97M-V's vertical ionisation energy without its spin–orbit shift. Its peak is 10% above that on Hartree–Fock's levels, and its rate at kT = 3 eV is 21% above theirs."}, "in_ωB97M-V": {"dipole_moment_D": 0.0, "mean_polarisability_Å³": 8.4}, "atoms_in_ωB97X-D3(BJ)_Å": "Cl 0.000 0.000 0.000; C 1.270 1.229 -0.235; C 2.622 0.548 -0.260; Cl 3.892 1.777 -0.494; H 1.203 1.940 0.586; H 1.070 1.739 -1.176; H 2.822 0.037 0.681; H 2.690 -0.163 -1.081", "run_times": ["ωB97X-D3(BJ) relaxations of a neutral species, with its vibrations, and its single points in four functionals and with spin–orbit coupling, and its ions at that structure, its Hartree–Fock orbitals and its dipole in small fields, in PySCF (8 atoms): 290 s on 4 vCPUs (AMD EPYC).", "ωB97X-D3(BJ) single points of a neutral and its cation, with the neutral's Hartree–Fock orbitals and G0W0 levels, in PySCF (8 atoms): 39 s on 4 vCPUs (AMD EPYC)."]}